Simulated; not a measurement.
{"formula": "Zr10CoBi6", "space_group": "P-31m", "property": "orbital make-up of the electronic states", "method": {"name": "r²SCAN, with Löwdin's projections of the states", "program": "our DFT code", "known_error": "In our tests on 61 crystals, our DFT code and VASP agreed within 0.05 eV on a centre and 1 point on a share nine times in ten, but another choice of orbitals often changes a share by 10 to 60% of itself, and typically moves a centre by 0.1 eV, or by 0.3 for an early metal's d and 0.7 for a metal's p."}, "notes": ["Our DFT code projects the states on free atoms' orbitals, made orthogonal by Löwdin's method, and our own script averages over energy, so counts and shares are approximate.", "A shell's centre is the mean energy of the middle 80% of its filled states, over all its element's atoms, and its marks are the means around their 10% and 90% points. Its count includes its share of the bonds, so a formally empty shell has one too.", "Energies are from the Fermi level, and states are counted down to −12 eV, or −17 for Zr 4d, Bi 6s and Bi 6p. A shell may have gaps between its marks, so its centre is a mean and needn't be a level. Weight in a distant band can pull a mark far out, and the centre too.", "Densities of states are of both spins, and are converged to about 5%, except beside narrow peaks and in dips. Those at the Fermi level are averaged over about 0.1 eV, so beside a steep edge they take in its tail.", "The rest of the states lies in shells that aren't named, such as most elements' outer s, or in no orbital, as between the atoms. Most metals' empty p shells aren't projected on, so their neighbours' counts and shares take in part of that weight.", "These states are calculated without spin–orbit coupling, which would split Bi 6p.", "The remaining notes are on the crystal's structure and ground state.", "r²SCAN puts the magnetic metals Cr, Fe and Co too low in energy beside many of their compounds, so one that has been made can seem unstable, most of all where that element is among its competing phases."], "caution": "The crystal's structure or ground state is in some doubt; see the notes after the results.", "values": {"filled_shells": {"Zr 4d": {"electrons_per_atom": 3.2, "centre_eV": -1.94, "lower_mark_eV": -5.2, "upper_mark_eV": -0.3}, "Co 3d": {"electrons_per_atom": 7.8, "centre_eV": -2.11, "lower_mark_eV": -3.0, "upper_mark_eV": -0.9}, "Bi 6s": {"electrons_per_atom": 1.6, "centre_eV": -11.93, "lower_mark_eV": -12.6, "upper_mark_eV": -9.7}, "Bi 6p": {"electrons_per_atom": 3.5, "centre_eV": -3.74, "lower_mark_eV": -5.4, "upper_mark_eV": -2.0}}, "states_at_the_fermi_level_per_eV_per_atom": 0.79, "mean_states_per_eV_per_atom_in_ranges_from_the_fermi_level": {"−1.5 to 0 eV": 0.75, "−0.3 to 0 eV": 0.83, "0 to 0.3 eV": 0.66, "0 to 1.5 eV": 0.69}, "shares_at_the_fermi_level_percent": {"Zr 4d": 83, "Co 3d": 4, "Bi 6p": 4, "Bi 6s": 1, "the rest": 8}, "states_at_the_fermi_level_per_eV_per_atom_of_its_element": {"Zr 4d": 1.12, "Co 3d": 0.59, "Bi 6s": 0.013, "Bi 6p": 0.085}}, "structure": {"cell": {"a": 8.713, "c": 5.93}, "sites": [["Zr", "2c", "1/3", "2/3", 0], ["Zr", "2d", "1/3", "2/3", 0.5], ["Zr", "6k", 0.241, 0, 0.2384], ["Co", "1a", 0, 0, 0], ["Bi", "6k", 0.3928, 0, 0.749]], "relaxed_in": "r²SCAN", "starting_structure": "a guess, made by putting other elements into another crystal's structure, and relaxing or resizing it with learned potentials"}, "ground_state": {"method": "r²SCAN", "program": "our DFT code", "energy_above_hull_meV_per_atom": 18, "magnetic_order": "antiferromagnetic", "kind_of_order_is_decided_in_this_method": false}, "notes_on_the_results": {"notes": ["Within 1.5 eV of the Fermi level the density of states, per eV and atom and averaged over about 0.1 eV, is highest (1.25) at the upper end of that range. Within 1.5 eV of the Fermi level it is lowest (0.52) at +0.75 eV.", "The remaining notes are on the crystal's structure and ground state.", "The magnetic order is undecided, since the lowest states are too close to rank with confidence. DFT often gives a metal weak moments that the real one lacks, so this one's may not be real."]}, "run_times": {"this_property": ["Our DFT code, r²SCAN single point with density of states, 2 runs (34 atoms, 72 k-points, 440-point k-mesh for the density of states, spin-polarised): 8.3 to 12 min each on 16 vCPUs (AMD EPYC)."]}}